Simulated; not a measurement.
{"property": "core-level binding energies and their shifts (XPS)", "surface": "hydroxylated α-Al₂O₃(0001), with 15.3 bridging OH per nm²", "species": "What this step leaves on the surface.", "step": "First ligand exchange, on hydroxylated α-Al₂O₃(0001), with 15.3 bridging OH per nm²: SiH₂I₂ binds at O–H and loses I as HI", "equation": "O–H* + SiH₂I₂ → O–SiH₂I* + HI", "notation": "A star marks what is bound to the surface.", "molecules": ["SiH₂I₂, diiodosilane", "HI, hydrogen iodide"], "structure_from": "r²SCAN+rVV10 in our DFT code relaxed it, after a search with a learned potential. In that functional the step's energy is -0.55 eV, where a negative one is downhill. That doesn't show that the step occurs, and the product may have lower forms.", "series": ["Core levels after a step on several surfaces: SiH₂I₂ binds at X–H and loses I as HI, changing the surface", "Core levels after a step on hydroxylated α-Al₂O₃(0001), with 15.3 bridging OH per nm²: SiH₂L₂ binds at O–H and loses L as HL, changing the ligand L", "Core levels after a step on hydroxylated α-Al₂O₃(0001), with 15.3 bridging OH per nm²: a precursor of Si binds at O–H and loses I as HI, changing the rest of the precursor", "Core levels after a step on hydroxylated α-Al₂O₃(0001), with 15.3 bridging OH per nm²: SiH₂I₂ loses one I after another, the first as it arrives from the gas, changing the number of ligands already lost"], "slab": "The slab was cut from the bulk crystal, with 4 Al–O₃–Al layers, of which the lowest is held. Each outer Al was replaced by three H. Its back is bare and relaxed. Here its cell has 49 Al, 84 O, 22 H, Si and I in all, on 1.37 nm², which makes 0.73 of the added species per nm².", "definition": "A binding energy is the energy that takes one electron out of that atom's core shell, with the other electrons relaxed and the nuclei held, as in the main line of an X-ray photoelectron spectrum (XPS). It counts from the clean face's vacuum level, with the substrate's own lines held where they are on the clean face, as spectra are aligned in practice. A measured spectrum counts from the sample's Fermi level, and so lies several eV lower, so it's the distances between the lines here, the substrate's included, that compare with one. A shift is this line less the other, so that a positive one is a higher binding energy. Its initial-state part is the change in the depth of the shell's Kohn–Sham level without a hole, and its final-state part is the rest, which is negative where the hole is better screened. Satellites, multiplets and vibrations are left out.", "method": "Plane-wave PAW DFT in VASP 6.6.1, in r²SCAN, HSE06 and PBEsol, all on that one structure, with a cutoff of 450 eV, real-space projectors, Gaussian smearing of 0.05 eV, the Γ point, and the Coulomb kernel cut off across the vacuum. The PAW files are Al_GW, O, H, Si_GW and I. Each energy is the difference of two self-consistent total energies, with and without the hole (ΔSCF). The hole is spherical and has no spin, and the rest of the core is frozen. The runs have no spin. The electron leaves the slab. Our own classical correction turns the thin slab, with a hole in every cell, into a thick solid with one hole. It treats the hole as a charge in a layered dielectric (after Komsa and Pasquarello, Phys. Rev. Lett. 110, 095505, 2013), whose permittivity is the slab's own answer to a field in r²SCAN. With a hole the bands' fillings are held, with few or no empty bands, so VASP's warnings of too few bands and of their order are expected. The energy is minimised until a step gains under 3 meV, or for at most 16 steps (twice, if those still gain over 30), in PBEsol from the ground state's orbitals, and then in each other functional from the last one's. That aims at the state which grows out of the ground state, though where the hole pulls an empty level down, electrons can drift into it. Charges are Bader's, from critic2, and count the hole's own. They're only a rough guide to a shift, since a hole makes its atom's basin swell, and the border between two atoms of one element moves easily. So a species' gain of Bader electrons overstates what the hole draws from the slab, most of all where its atom is bonded to the surface. A bond here is a distance within about 0.4 Å of the sum of two covalent radii. For H that is 0.3 Å, so a line's fragment may be named without an H that bridges to the surface.", "scale": "The calculation gives only differences, so each functional is made to match one measured line of each element, which no shift depends on: Si 2p3/2 at 107.1 eV in SiH4 gas (our estimate from the 107.3 eV that Ozaki et al., 2016 give for Si 2p, which we take for the doublet's centre); I 3d5/2 at 627.56 eV in HI gas (as given by Beach, 1985); O 1s at 539.9 eV in H2O gas (as given by Ozaki et al., 2016); Al 2p3/2 at 72.7 eV from the Fermi level in aluminium (as given by Preobrajenski et al., 2021), with HSE06 made to match r²SCAN on AlCl3 gas instead. ", "known_errors": "Our lab check was on OH, water and small molecules on oxides, half of them on TiO₂. r²SCAN missed 14 measured shifts between two lines of one element in one sample by 0.30 eV on average, or 11% of their mean size (HSE06 by 0.31 eV and PBEsol by 0.29 eV), and by 1.1 at most, and had the right sign in 14 of the 14 of 0.2 eV or more. It missed 4 distances between lines of unlike elements by 0.34 eV on average, or 0.16% (HSE06 by 0.26 eV and PBEsol by 0.53 eV), and by 0.5 at most. That met our own marks. It had no case like this one, with such a species on this sort of substrate, so these values' errors may be larger. The scale of Al is set in a metallic crystal, and carries over to other materials less well. On such scales r²SCAN's binding energies of gases were off from measurements by -0.1 to +0.1 eV for Sn, -1.2 to -0.3 eV for Ti, -1.1 to -0.3 eV for Cr, +0.3 to +0.4 eV for Fe and +0.2 to +0.9 eV for Co (at most 0.3%), and no other element was tested. A distance between such a line and another element's has that error too, and shifts between like compounds should be surer. On the molecules by which we chose the PAW files, r²SCAN's shifts differed on average from those of all-electron PySCF, whose whole core relaxes, by 0.18 eV for Si (7%; 6 molecules; 0.11 eV in the final-state part alone), 0.05 eV for I (1%; 3 molecules; 0.32 eV in the final-state part alone), 0.03 eV for O (2%; 8 molecules; 0.05 eV in the final-state part alone) and 0.15 eV for Al (6%; 6 molecules; 0.09 eV in the final-state part alone). In tests on a few insulators and semiconductors, a line moved by 0.03 eV on average and 0.16 at most with the holes twice as far apart, at the same coverage (21 holes, in PBEsol); by 0.03 eV on average and 0.10 at most with a thicker slab (9 holes, in PBEsol); by 0.01 eV on average and 0.08 at most with a finer k-mesh (15 holes, in PBEsol); by 0.03 eV on average and 0.13 at most with a cutoff of 600 eV and exact projectors (9 holes, in r²SCAN). Between our thin slabs of one compound, the distance of the substrate's own lines from each other varies by up to about 0.4 eV (0.7 in SrTiO₃). No shift of a surface species from a free molecule was checked against measurements, and such a one also has the error of the face's vacuum level. The lines are for this coverage, and include the field of the species in the other cells. In three PBEsol tests outside metals, a quarter of the coverage moved a line by 0.14 to 0.37 eV, or 14 to 27% of the species' change to the vacuum level. A line also depends on its structure: bonds 0.02 Å shorter moved one molecule's Hf 4f by 0.22 eV.", "substrate": {"about": "Its own lines are of a hole on one atom near the clean slab's middle, which is only 4 Å under its outermost atoms, moved by their initial-state shifts to the mean of that element's atoms there.", "binding_energy_eV": {"Al 2p3/2": {"r²SCAN": 77.52, "HSE06": 77.42, "PBEsol": 77.28}, "O 1s": {"r²SCAN": 534.24, "HSE06": 534.16, "PBEsol": 534.34}}, "standard_deviation_of_those_atoms'_levels_in_r²SCAN_eV": {"Al": 0.13, "O": 0.04}, "electronic_permittivity_in_the_slab's_middle_in_r²SCAN": 3.1, "change_of_the_vacuum_level_from_the_clean_face's_in_r²SCAN_eV": 0.81}, "lines": [{"line": "Si 2p3/2", "atom": "Si1", "which_is": "Si in H2ISi, bonded to 2 H and I, and to O of the surface", "atoms_like_it_with_itself": 1, "bond_lengths_ang": {"H": [1.46, 1.48], "I": [2.55], "surface O": [1.62]}, "height_over_the_clean_face's_outermost_heavy_atom_ang": 1.6, "binding_energy_eV": {"r²SCAN": 105.88, "HSE06": 105.93, "PBEsol": 105.77}, "shifts": [{"from": "free SiH2I2's Si bonded to 2 H and 2 I", "eV": {"r²SCAN": -2.15, "HSE06": -2.14, "PBEsol": -2.2}, "initial-state_part_in_r²SCAN_eV": -1.6, "final-state_part_in_r²SCAN_eV": -0.55}], "in_r²SCAN": {"bader_charge_without_and_with_the_hole_e": [2.71, 1.98], "species'_gain_of_bader_electrons_with_the_hole": 0.34, "correction_for_the_hole's_images_already_included_eV": 2.44}}, {"line": "I 3d5/2", "atom": "I2", "which_is": "I in H2ISi, bonded to Si", "atoms_like_it_with_itself": 1, "bond_lengths_ang": {"Si": [2.55]}, "hydrogen_bonds": ["accepted from O, 2.62 Å from the H"], "height_over_the_clean_face's_outermost_heavy_atom_ang": 3.1, "binding_energy_eV": {"r²SCAN": 624.29, "HSE06": 624.28, "PBEsol": 624.32}, "shifts": [{"from": "free SiH2I2's I bonded to Si", "eV": {"r²SCAN": -2.35, "HSE06": -2.36, "PBEsol": -2.33}, "initial-state_part_in_r²SCAN_eV": -1.5, "final-state_part_in_r²SCAN_eV": -0.85}], "in_r²SCAN": {"bader_charge_without_and_with_the_hole_e": [-0.63, 0.1], "species'_gain_of_bader_electrons_with_the_hole": 0.16, "correction_for_the_hole's_images_already_included_eV": 2.56}}, {"line": "O 1s", "atom": "O3", "which_is": "surface O bonded to 2 Al, and to Si of the species", "atoms_like_it_with_itself": 1, "bond_lengths_ang": {"Al": [1.84, 2.0], "species Si": [1.62]}, "height_over_the_clean_face's_outermost_heavy_atom_ang": 0.1, "binding_energy_eV": {"r²SCAN": 535.34, "HSE06": 535.24, "PBEsol": 535.39}, "shifts": [{"from": "the substrate's own line", "eV": {"r²SCAN": 1.1, "HSE06": 1.09, "PBEsol": 1.05}, "initial-state_part_in_r²SCAN_eV": 0.86, "final-state_part_in_r²SCAN_eV": 0.24}], "in_r²SCAN": {"bader_charge_without_and_with_the_hole_e": [-1.64, -0.94], "correction_for_the_hole's_images_already_included_eV": 2.3}}], "agreement_of_the_functionals": {"shifts_whose_sign_they_agree_on": 3, "shifts_whose_sign_they_disagree_on": 0, "their_mean_span": "0.05 eV, or 2% of the shifts' mean size"}, "clean_face's_top_atoms'_binding_energies_in_r²SCAN_eV": ["O bonded to H and 2 Al, 0.0 Å deep: 535.89", "O bonded to 4 Al, 2.2 Å deep: 534.48"], "structure": {"about": "In Å, with z along the outward normal. The atoms with lines are numbered, and the rest of the species and the slab's nearest atoms follow.", "cell_ang": [[12.576, 0.0, 0.0], [-6.288, 10.891, 0.0], [0.0, 0.0, 20.0]], "atoms": ["Si1 0.00 0.00 0.00", "I2 1.14 -1.72 1.50", "O3 0.20 -0.50 -1.52", "H 0.69 1.21 0.43", "H -1.35 -0.12 0.59", "H -2.30 -0.58 -0.77", "Al 0.64 -2.00 -2.50", "Al -1.18 0.06 -2.86", "H 1.68 1.34 -1.60", "O 1.37 2.26 -1.67", "O -1.23 1.50 -1.53", "O -2.37 -0.89 -1.67", "O -0.74 -1.53 -3.74", "H 2.34 -2.32 -0.75", "O -0.48 -3.14 -1.62", "O 1.75 -1.05 -3.75", "O 0.03 1.19 -3.75", "O 2.19 -2.47 -1.69", "H -2.01 2.00 -1.29", "O 3.07 0.03 -1.64", "H -0.13 -3.38 -0.75", "H 3.36 -0.23 -0.76", "Al -0.17 2.64 -2.50", "Al 1.55 0.57 -4.62", "Al 3.35 -1.49 -2.83"]}, "run_times": ["the ground state of a slab in VASP, in PBEsol and then r²SCAN and then HSE06, with its answer to a field (157 atoms): 1,215 s on 16 vCPUs (Intel Xeon).", "a core hole of a slab in VASP, in PBEsol and then r²SCAN and then HSE06, 3 runs (157 atoms): 933 to 1,109 s each on 16 vCPUs (AMD EPYC)."]}